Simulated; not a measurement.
{"formula": "C10H5ClO3", "space_group": "P-1", "property": "relaxed structure and formation energy", "method": {"name": "r²SCAN+rVV10", "program": "dft", "known_error": "On molecular and organic crystals with hydrogen in our tests, none with a Hubbard U, it put 14 formation energies 0.1 eV per atom below their measured enthalpies, and made volumes 5% too small, on average. Its competing phases and elements may have used any of our builds. Put on one zero, their energies agreed within 0.13 meV per atom in nine of ten, but about one magnetic run in fifty ended in another state."}, "notes": ["The hull is built from a list of measured and predicted phases of these elements, in the same method. Most of those were relaxed by a learned potential and then loosely by DFT, which in a few left the potential's cell as it was.", "The formation energy leaves out zero-point energy, which matters with so much hydrogen.", "The cohesive energy is relative to free atoms, and not to free molecules.", "An organic compound can lie far above the hull and still keep, since its bonds change only over high barriers.", "The groups are judged by their atoms' distances, and leave out bonds to metals.", "A label such as C1 counts that element's sites, in the structure's order.", "The formation energy is relative to graphite, H₂ molecules, O₂ molecules and Cl₂ molecules.", "Our list of phases has no other structure of this formula, so none was compared.", "In a crystal of molecules, the gap in r²SCAN+rVV10 was typically 35 to 45% narrower than by G₀W₀ in our tests."], "structure": {"cell": {"a": 3.769, "b": 5.826, "c": 18.275, "alpha": 85.66, "beta": 88.2, "gamma": 85.41}, "sites": [["C", "2i", 0.0124, 0.2396, 0.201], ["C", "2i", 0.0347, 0.3062, 0.3344], ["C", "2i", 0.0825, 0.1988, 0.0644], ["C", "2i", 0.1076, 0.3753, 0.2608], ["C", "2i", 0.1233, 0.437, 0.3899], ["C", "2i", 0.1358, 0.3263, 0.1287], ["C", "2i", 0.2728, 0.5802, 0.2452], ["C", "2i", 0.2823, 0.6428, 0.3713], ["C", "2i", 0.2998, 0.5269, 0.1201], ["C", "2i", 0.3596, 0.7188, 0.2996], ["H", "2i", 0.0794, 0.9503, 0.9255], ["H", "2i", 0.0944, 0.8524, 0.6533], ["H", "2i", 0.0697, 0.3828, 0.4468], ["H", "2i", 0.3938, 0.6004, 0.0675], ["H", "2i", 0.4924, 0.8745, 0.2848], ["O", "2i", 0.1602, 0.9313, 0.7884], ["O", "2i", 0.2069, 0.2485, 0.0033], ["O", "2i", 0.3639, 0.6549, 0.1746], ["Cl", "2i", 0.3944, 0.8066, 0.4415]], "relaxed_in": "r²SCAN+rVV10", "before_relaxation": {"source": "a measured one from the Crystallography Open Database", "space_group": "P-1", "cell": {"a": 3.823, "b": 5.973, "c": 18.386, "alpha": 85.99, "beta": 87.74, "gamma": 86.58}, "sites": [["C", "2i", 0.0256, 0.2365, 0.2023], ["C", "2i", 0.0441, 0.3071, 0.3353], ["C", "2i", 0.0936, 0.1938, 0.0655], ["C", "2i", 0.1182, 0.373, 0.2619], ["C", "2i", 0.1313, 0.4379, 0.39], ["C", "2i", 0.1464, 0.3212, 0.13], ["C", "2i", 0.2831, 0.5741, 0.2457], ["C", "2i", 0.2909, 0.64, 0.3708], ["C", "2i", 0.3077, 0.5184, 0.1209], ["C", "2i", 0.3697, 0.7116, 0.2995], ["H", "2i", 0.0367, 0.9371, 0.9277], ["H", "2i", 0.0674, 0.8291, 0.6526], ["H", "2i", 0.084, 0.3919, 0.4397], ["H", "2i", 0.3784, 0.5687, 0.0727], ["H", "2i", 0.4785, 0.849, 0.2877], ["O", "2i", 0.1431, 0.9325, 0.7866], ["O", "2i", 0.2057, 0.2458, 0.0047], ["O", "2i", 0.3743, 0.6471, 0.1751], ["Cl", "2i", 0.401, 0.8047, 0.4403]]}}, "values": {"formation_energy_eV_per_atom": -0.23, "energy_above_hull_meV_per_atom": 306, "cohesive_energy_eV_per_atom": 5.42, "band_gap_eV": 2.55, "gap_is_direct": false, "least_direct_gap_eV": 2.62, "density_g_per_cm3": 1.74, "volume_Å3_per_atom": 10.49, "magnetic_order": "none", "covalent_groups_of_non_metals_per_formula_unit": {"C10H5ClO3": 1}, "dimensions_of_bonding": 0, "is_polar": false, "nearest_neighbours_Å": {"C–H": 1.08, "C–O": 1.22, "C–C": 1.36, "C–Cl": 1.74}, "neighbours": {"C1 and C7": "1 O at 1.23 to 1.37 Å and 2 C at 1.39 to 1.47 Å", "C2, C5 and C10": "1 H at 1.08 Å and 2 C at 1.38 to 1.40 Å (C–C–C 117 to 121°)", "C3 and C9": "1 H at 1.08 to 1.10 Å, 1 O at 1.22 to 1.33 Å and 1 C at 1.36 to 1.46 Å (O–C–C 124°)", "C4 and C6": "3 C at 1.36 to 1.47 Å", "C8": "2 C at 1.38 and 1.40 Å (123° apart) and 1 Cl at 1.74 Å", "H1, H2, H3, H4 and H5": "1 C at 1.08 to 1.10 Å", "O1 and O2": "1 C at 1.22 to 1.23 Å", "O3": "2 C at 1.33 and 1.37 Å (119° apart)", "Cl": "1 C at 1.74 Å"}, "lowest_mixture_of_other_formulas": [{"formula": "C", "share_of_atoms": 0.5}, {"formula": "(H3O)Cl·2H2O", "space_group": "Cc", "share_of_atoms": 0.289, "formation_energy_eV_per_atom": -1.036, "structure_is_from": "the Materials Project"}, {"formula": "(H3O)Cl", "space_group": "R3m", "share_of_atoms": 0.132, "formation_energy_eV_per_atom": -0.969, "structure_is_from": "the Materials Project"}, {"formula": "CO2", "space_group": "Pa-3", "share_of_atoms": 0.079, "formation_energy_eV_per_atom": -1.384, "structure_is_from": "the Materials Project"}], "energy_above_that_mixture_meV_per_atom": 306}, "measured": ["Measured at 100 K: a = 3.823 Å, b = 5.973 Å, c = 18.386 Å, α = 85.99°, β = 87.74° and γ = 86.58° (Ishikawa, Acta Crystallographica E, 2014; COD 2239727). The relaxed volume is 4.6% smaller. In the measured cell, the relaxed fractional coordinates put every atom but H within 0.08 Å of its measured place, and every H within 0.22 Å. A measured place of H is often rough, above all where it was found with X-rays, which hardly see H and put it too near the atom that it is bonded to.", "Measured: volume 11.05 Å³/atom (100 K, diffraction).", "Measured: volume 10.99 Å³/atom (100 K, diffraction).", "Measured: volume 10.95 Å³/atom (100 K, diffraction)."], "notes_on_the_results": {"notes": ["DFT reaches this structure both by itself and after a learned potential has taken the relaxation's first steps. No distortion of lower symmetry was looked for, except any that an order of spins or orbitals brings, so the crystal may be unstable against one.", "The strongest bonds, judged by their lengths, form separate C₁₀H₅O₃Cl groups, and the shortest contact between those is H–O at 2.15 Å. Between atoms other than H it is O–O at 3.09 Å.", "No moments survive from a start with parallel spins.", "The band gap is indirect, from a point near k = (0.33, 0.19, −0.4) to Γ. The least direct gap lies at the zone-boundary point k = (0, 0.5, 0). Here k is in the reciprocal axes of the conventional cell."]}, "run_times": {"relaxation_and_ground_state": ["The learned potential PET-MAD, first guess at the structure, which DFT may not use (38 atoms): 21 s on 4 vCPUs (AMD EPYC).", "r²SCAN+rVV10 single point, 2 runs (38 atoms, spin-polarised): 11 s (24 k-points) and 16 s (20 k-points) on 16 vCPUs (Intel Xeon).", "r²SCAN+rVV10 relaxation, 4 runs (38 atoms): from 7 s (24 k-points, 2 steps) to 34 s (20 k-points, 15 steps) on 16 vCPUs, summing to 67 s.", "r²SCAN+rVV10 single point with band energies, 2 runs (38 atoms, 24 k-points): 10 s (bands at 29 k-points) and 14 s (bands at 77 k-points) on 16 vCPUs (Intel Xeon).", "Together these used 33 vCPU-minutes."]}}